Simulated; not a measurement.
{"formula": "InGa4Sn2", "space_group": "C2/c", "property": "plasma frequency and Fermi velocity", "method": {"name": "r²SCAN", "program": "The DFT code and BoltzTraP2 26.3.1", "known_error": "In our tests on 28 metals, its plasma frequencies missed the measured ones by 13% in the median and were mostly too high, most of all in the magnets Fe and FeSn, at 1.7 and 2.6 times the measured."}, "notes": ["The sums over the Fermi surface are at 300 K, without spin–orbit coupling. The plasma frequency is Drude's, unscreened. All electrons are taken to have one mean free path λ, which isn't calculated. Correlations that make electrons heavier are left out.", "The remaining notes are on the crystal's structure and ground state.", "r²SCAN puts grey tin, the reference for Sn, about 0.1 eV per atom too far below white tin, the metal (against the real difference in Mehl et al., arXiv:2010.07168). So a metal's formation energy can be about 0.1 eV too high for each Sn atom, as our fit to measured intermetallics also finds, with a wide scatter. That changes its energy above the hull only where elemental Sn is a competing phase."], "caution": "Some of these results are doubtful; see the notes after them.", "values": {"plasma_frequency_eV": 4.79, "rms_fermi_velocity_1e5_m_per_s": 8.83, "resistivity_times_mean_free_path_1e-16_ohm_m2": 20.6, "lowest_plasma_frequency_eV": 2.47, "highest_plasma_frequency_eV": 7.11, "resistivity_times_mean_free_path_along_best_axis_1e-16_ohm_m2": 10.2, "resistivity_times_mean_free_path_along_worst_axis_1e-16_ohm_m2": 57.5}, "structure": {"cell": {"a": 16.914, "b": 6.661, "c": 6.238, "beta": 109.16}, "sites": [["In", "4e", 0, 0.2167, 0.25], ["Ga", "8f", 0.0687, 0.2425, 0.7158], ["Ga", "8f", 0.1747, 0.0367, 0.3056], ["Sn", "8f", 0.179, 0.4471, 0.2985]], "relaxed_in": "r²SCAN", "starting_structure": "a calculated one from the Alexandria database"}, "ground_state": {"method": "r²SCAN", "program": "dft", "energy_above_hull_meV_per_atom": 90, "magnetic_order": "none"}, "notes_on_the_results": {"notes": ["The plasma frequency is 7.11 eV at 4° from c, 3.50 at 4° from the normal to the bc plane and 2.47 along b, with a root mean square of 4.79. On their own k-mesh, these sums have 0.27 states per eV and atom at the Fermi level.", "The resistivity times λ is 10.2 × 10⁻¹⁶ Ω m² at 6° from c, 33.0 at 6° from the normal to the bc plane and 57.5 along b, with a harmonic mean of 20.6.", "A check of the slopes at some points suggests that the interpolation makes the plasma frequency about 5% too low.", "The remaining notes are on the crystal's structure and ground state.", "The crystal's relaxation moved far from the starting structure."]}, "run_times": {"this_property": ["r²SCAN single point with band energies, 17 runs (14 atoms, 147 k-points): from 14 s (bands at 70 k-points) to 1.9 min (bands at 1,819 k-points) on 16 vCPUs, summing to 18 min.", "BoltzTraP2, band interpolation and Boltzmann transport, 4 runs (14 atoms): from 4 s (8 bands, 70 irreducible k-points) to 11 s (8 bands, 1,363 irreducible k-points) on 4 vCPUs (Intel Xeon), summing to 27 s.", "BoltzTraP2, band interpolation and Boltzmann transport, 2 runs (14 atoms, 8 bands): 41 s (3,883 irreducible k-points) and 6.9 min (10,913 irreducible k-points) on 32 vCPUs (AMD EPYC).", "Together these used 8.9 vCPU-hours."]}}